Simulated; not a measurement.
{"formula": "RbCr3F9", "space_group": "P6/mmm", "property": "magnetic ground state among collinear orders", "method": {"name": "r²SCAN+U (U = 1 eV on Cr)", "program": "dft", "known_error": "On oxides and halides with a U in our tests, it told rightly whether a magnet has a net moment or is an antiferromagnet in 158 of 184, missed measured ordered moments by 0.3 μB on average, and gave an order to 10 of 11 that really have none. Its competing phases and elements may have used any of our builds. Put on one zero, their energies agreed within 0.13 meV per atom in nine of ten, but about one magnetic run in fifty ended in another state."}, "notes": ["The moments are spins alone, and a site's is that within a sphere whose radius is about 0.4 of its atom's shortest bond.", "The polarisation is averaged over about 0.1 eV."], "caution": "Some of these results are doubtful; see the notes after them.", "values": {"magnetic_order": "ferromagnetic", "kind_of_order_is_decided_in_this_method": true, "net_moment_μB_per_formula_unit": 10.0, "magnetisation_T": 0.63, "site_moments_μB": {"Cr": 2.71}, "spin_polarisation_at_fermi_level_percent": 100, "whole_band_gap_of_the_insulating_spin_eV": 7.06, "list_of_orders": [{"order": "parallel spins", "energy_meV_per_magnetic_atom": 0}, {"order": "spins opposed in 1/3 of the Cr–Cr pairs at 3.70 Å, none at 3.94 Å and 2/3 at 6.40 Å", "energy_meV_per_magnetic_atom": 4.8}, {"order": "spins opposed in 2/3 of the Cr–Cr pairs at 3.70 Å, none at 3.94 Å and 1/3 at 6.40 Å", "energy_meV_per_magnetic_atom": 8.4}, {"order": "spins opposed in 2/3 of the Cr–Cr pairs at 3.70 Å, none at 3.94 Å and 2/3 at 6.40 Å", "energy_meV_per_magnetic_atom": 9.0}]}, "structure": {"cell": {"a": 7.393, "c": 3.939}, "sites": [["Rb", "1a", 0, 0, 0], ["Cr", "3g", 0.5, 0, 0.5], ["F", "3f", 0.5, 0, 0], ["F", "6m", 0.2024, 0.4048, 0.5]], "relaxed_in": "r²SCAN+U (U = 1 eV on Cr)", "starting_structure": "a calculated one from the Alexandria database"}, "ground_state": {"method": "r²SCAN+U", "program": "dft", "energy_above_hull_meV_per_atom": 3}, "notes_on_the_results": {"notes": ["By their coarse meshes of k-points, the list's energies can be several meV off.", "The pairs that F bridges at over 140° are Cr–F–Cr at 3.70 Å (143°) and 3.94 Å (180°).", "This is the lowest state found from eight collinear starts. The list's distances and energies, per Cr, are from rougher runs with fewer k-points, on the structure relaxed from parallel spins. With the two compared states relaxed and with the full k-points, the best other state lies 4.4 meV per Cr higher. The list leaves out further states, from +97 up.", "The electrons with a U may settle in several states, and this is the lowest that a search found in this cell.", "The ground state's Fermi level lies about 0.7 eV above a gap of about 1.5 eV, with 1 electron between them for every 13 atoms. It is a half-metal, with its gap in the minority spin.", "The crystal comes out as a metal with its U, which suits insulators: a U favours moments, and an order of charges or orbitals that would open a gap can be missed."]}}